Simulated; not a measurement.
{"property": "capture of carriers at a defect's level", "host": "α-Al₂O₃", "formula": "Al2O3", "space_group": "R-3c", "defect": "W on a site of Al", "symbol": "W_Al", "level": "(+2/+1)", "series": ["Capture at the levels of W_Al in α-Al₂O₃", "Capture at the (+2/+1) level of W_Al in α-Al₂O₃, alone and with a neighbouring defect", "Capture at the (+2/+1) level of defects on a site of Al in α-Al₂O₃", "Capture at the (+2/+1) level of W on a cation's site, in several hosts"], "method": "Every value is calculated by DFT, and not measured, in our plane-wave PAW DFT code. Each is under its method's name: the screened hybrid HSE06; DD-r²SCAN, which is r²SCAN with a share of 1/ε∞ = 0.322 of unscreened exact exchange; the middle-range hybrid HISS; or plain r²SCAN, whose gap is too narrow. The cell has 190 sites, on r²SCAN's lattice, with one mean-value k-point and smooth cutoffs centred on 510 eV (HSE06 and HISS) and 540 eV (DD-r²SCAN and r²SCAN). Each charge's start came from a search of many sites, shapes and spins in r²SCAN and HSE06. HSE06 relaxed those starts. To find two states that a downhill path joins, one charge's structure is then given the other charge and relaxed. Each method relaxed both states at those spins, and followed each along the line through the minima, with closed shells kept unpolarised. Lower electronic states were searched for at both minima's structures, and not at the other points. The points take a looser SCF tolerance than the default, which moved a test's energy by under 0.2 meV. Where the carrier leaves its orbital on the defect, the difference of the two curves is extended as a straight line. Levels have Kumagai and Oba's correction (Phys. Rev. B 89, 195205), and count from that method's own band edges. The ions beyond the cell are added, as a second vibration that a point charge displaces, to the relaxation energies, Huang–Rhys factors, light, barriers and cross-sections. Cross-sections follow Alkauskas, Yan and Van de Walle (Phys. Rev. B 90, 075202), on each method's anharmonic curves. All take HSE06's electron–phonon coupling with the bands within 26 meV of the edge, uncorrected for the cell's charge, and a point charge's Sommerfeld factor at HSE06's harmonic mean mass. That analysis is by our own code. There is no spin–orbit coupling, dispersion term, vibrational entropy or narrowing of the gap by vibrations.", "lab_check": {"result": "This kind missed most of the marks that were set before it was compared with measurements. Only its levels passed. The figures are HSE06's, mostly for Si, Ge and GaN, and no gate oxide or silicon nitride was checked.", "levels": "Passed in HSE06 and DD-r²SCAN, and missed in the other two. 55 of 57 were found, and missed by 0.13 eV on average (10% of the gap), and by up to 0.67. DD-r²SCAN's missed by 0.13, HISS's by 0.18 and r²SCAN's by 0.28. Differences within a host missed by 0.14 eV, which is 90% of their mean size, though those over 0.2 eV had the right sign in 93% of pairs. The only three in oxides (Ga₂O₃ and ZnO) were all about 0.4 eV too shallow (34 to 71% of their depth). HSE06's gaps of GaN and AlN are 8% too narrow, and the other hybrids' 5 to 16% too wide. Oxides' gaps may be further off.", "relaxation_energies": "Missed. 20 were too large by 0.17 eV on average (53% of the measured mean), as an offset and not a factor, and the other hybrids' were larger still. In GaN about 0.07 eV of that comes from how the measured ones are defined. Changes within a host were good to 28%, and those over 0.1 eV had the right sign in 96% of pairs. Ten phonon energies were 37% too low, largely as they leave out the ions beyond the cell.", "light": "Missed. All 16 energies were too low, by 0.45 eV on average (17%; DD-r²SCAN's missed by 12% and HISS's by 11%) and by up to 1.3 in ZnO, though changes over 0.2 eV within a host all had the right sign. Ten widths in GaN were within 11% on average, but their order was unreliable.", "cross_sections": "Missed badly. 30 of 44 got a value. The 16 that release under three times their relaxation energy were off by a median factor of 10, and by up to 10⁵. The other 14 were off by a median factor of about 6,000, and by up to 10¹⁰ or more, nearly all too low, as were all 7 at attractive centres.", "barriers": "Missed. The cross-sections' own had a value for only 11, which missed by 0.02 eV on average, or as much as their size. Of the 16 classical barriers on the curves, 8 were under 0.1 eV, and the rest were 0.12 to 2.3 eV. So a high barrier or a small cross-section here doesn't show that the real capture is slow."}, "known_error": "A random sample, of 69 levels of 25 defects, was repeated in HSE06 in a cell about twice as large, at one k-point. In gaps over 2 eV the levels moved by 0.3% of the gap on average, the relaxation energies by 1.5% of their mean and the barriers by 5% of theirs. In narrower gaps those were 1.3%, 7% and 27%, the last mostly in a few cases. Cross-sections typically moved under twofold, but at worst by over 10⁵ (in Ge). By the later, fuller set of those repeats, about one in nine distances between the minima, and one in seven Huang–Rhys factors, moved by 10% or more. Searching 26 crossings in all coordinates changed their barriers by about 20% of their mean, and lowered 5 by over 0.1 eV. In a small cell, VASP's HSE06 repeated 172 sums of the two relaxation energies to 0.3% of their mean in the wider gaps, and to 0.5% in the narrower. In one more it ended in another electronic state, and was 55% higher. A barrier that rests on an extended curve is rough. Searching 47 defects again, with three times the random moves, found a state that was over 0.1 eV lower at 5 of their 154 stable charges (3%), all in oxides.", "definitions": "Q is the mass-weighted distance along the straight line from the higher charge's minimum (x = 0) to the lower's (x = 1). A charge's relaxation energy is its energy at the other's structure above its own minimum. Its phonon energy is from the cell's curvature along Q about that minimum, and its Huang–Rhys factor counts the phonons in its relaxation. A barrier on the curves is the least classical energy at which the two states meet, with the carrier at its band's edge. Tunnelling or a crossing off the line can make a real activation energy far lower, and a repulsive centre's field adds to it. Marcus's is (released − λ)²/4λ, for the mean relaxation energy λ, where the two are within twofold. A capture is inverted if it releases more than the final charge's relaxation energy. Light's energies are vertical ones, between the level and that band's edge. They're given where they lie in the gap and both charges keep the carrier on the defect, and don't show that it glows. A width is at half height, for a Gaussian. It takes one vibration along the line for all those in the cell, and so is narrower than they would give wherever soft and stiff ones both take part. A cross-section is for direct capture by many phonons alone, into one final structure, and is the coefficient over √(3kT/m), with the density-of-states mass. It leaves out capture through excited or hydrogen-like states, other vibrations, Auger capture and light, so a real one can be far larger. The carrier is taken to be in its band, though many oxides trap holes by themselves. A host's atom between the sites, with an empty site beside it, has sometimes just swung aside by about 1 Å, with its bonds whole. A small v is a vacancy.", "notes_with_values_in_HSE06_unless_they_name_another_method": ["Some of these results are doubtful; see the notes after them."], "band_gap_eV": {"HSE06": 8.11, "DD-r²SCAN": 10.15, "HISS": 9.45, "r²SCAN": 7.15}, "level_above_valence_band_eV": {"HSE06": 3.16, "DD-r²SCAN": 3.97, "HISS": 3.62, "r²SCAN": 2.48}, "distance_between_the_minima_u½Å": {"HSE06": 1.11, "DD-r²SCAN": 1.14, "HISS": 1.12, "r²SCAN": 1.16}, "longest_move_of_an_atom_Å": {"HSE06": 0.12, "DD-r²SCAN": 0.12, "HISS": 0.12, "r²SCAN": 0.13}, "part_of_each_relaxation_energy_from_ions_beyond_the_cell_eV": 0.39, "states": [{"charge": 2, "net_spin_μB": 1, "structure_in_HSE06": "One W lies on a 6-fold site of Al, with 6 O at 1.84 to 2.02 Å.", "relaxation_energy_eV": {"HSE06": 1.17, "DD-r²SCAN": 1.25, "HISS": 1.25, "r²SCAN": 1.13}, "phonon_energy_meV": {"HSE06": 75, "DD-r²SCAN": 77, "HISS": 78, "r²SCAN": 71}, "Huang_Rhys_factor": {"HSE06": 14.0, "DD-r²SCAN": 15.0, "HISS": 15.0, "r²SCAN": 14.0}}, {"charge": 1, "net_spin_μB": 2, "structure_in_HSE06": "One W lies on a 6-fold site of Al, with 6 O at 1.95 to 2.05 Å.", "relaxation_energy_eV": {"HSE06": 1.21, "DD-r²SCAN": 1.29, "HISS": 1.29, "r²SCAN": 1.17}, "phonon_energy_meV": {"HSE06": 74, "DD-r²SCAN": 75, "HISS": 76, "r²SCAN": 68}, "Huang_Rhys_factor": {"HSE06": 15.0, "DD-r²SCAN": 16.0, "HISS": 15.0, "r²SCAN": 15.0}}], "electron_capture": {"reaction": "W_Al(+2) + e⁻ → W_Al(+1)", "centre": "attractive", "energy_released_eV": {"HSE06": 4.95, "DD-r²SCAN": 6.18, "HISS": 5.82, "r²SCAN": 4.67}, "barrier_rests_on_an_extended_curve_in": "HSE06 and HISS", "barrier_on_the_curves_eV": {"HSE06": "over 2.5", "DD-r²SCAN": "over 2.5", "HISS": "over 2.5", "r²SCAN": "over 2.5"}, "Marcus's_barrier_eV": {"HSE06": "over 2.5", "DD-r²SCAN": "over 2.5", "HISS": "over 2.5", "r²SCAN": "over 2.5"}, "emitted_light_eV": {"HSE06": 3.74, "DD-r²SCAN": 4.89, "HISS": 4.54, "r²SCAN": 3.51}, "its_width_at_0_K_eV": {"HSE06": 0.76, "DD-r²SCAN": 0.78, "HISS": 0.78, "r²SCAN": 0.74}, "absorbed_light_that_frees_the_carrier_eV": {"HSE06": 6.12, "DD-r²SCAN": 7.43, "HISS": 7.08, "r²SCAN": 5.8}, "doubts_on_the_cross_section": "In HSE06 the capture releases over three times its relaxation energy, where one vibration gives far too little, and other routes usually take over. An attractive centre often captures much faster through its hydrogen-like states.", "direct_multiphonon_cross_section_at_300_K_cm²": {"HSE06": "under 1e-24", "DD-r²SCAN": "under 1e-24", "HISS": "under 1e-24", "r²SCAN": "under 1e-24"}, "in_HSE06": {"coupling_eV_per_u½Å": 0.0076, "coupling_taken_at": "W_Al(+1)", "Sommerfeld_factor_at_300_K": 20.0}}, "hole_capture": {"reaction": "W_Al(+1) + h⁺ → W_Al(+2)", "centre": "repulsive", "energy_released_eV": {"HSE06": 3.16, "DD-r²SCAN": 3.97, "HISS": 3.62, "r²SCAN": 2.48}, "barrier_rests_on_an_extended_curve_in": "HSE06, DD-r²SCAN, HISS and r²SCAN", "Marcus's_barrier_eV": {"HSE06": 0.82, "DD-r²SCAN": 1.44, "HISS": 1.09, "r²SCAN": 0.39}, "emitted_light_eV": {"HSE06": 1.99, "DD-r²SCAN": 2.72, "HISS": 2.37, "r²SCAN": 1.35}, "its_width_at_0_K_eV": {"HSE06": 0.71, "DD-r²SCAN": 0.73, "r²SCAN": 0.69}, "absorbed_light_that_frees_the_carrier_eV": {"HSE06": 4.37, "DD-r²SCAN": 5.26, "HISS": 4.91, "r²SCAN": 3.64}, "direct_multiphonon_cross_section_at_300_K_cm²": {"HSE06": 2.1e-24, "DD-r²SCAN": "under 1e-24", "HISS": "under 1e-24", "r²SCAN": 1.3e-21}, "in_HSE06": {"coupling_eV_per_u½Å": 0.015, "coupling_taken_at": "W_Al(+2)", "Sommerfeld_factor_at_300_K": 0.0013, "coefficient_at_300_K_cm³_per_s": 1.7e-17, "cross_section_cm²": {"150 K": "under 1e-24", "450 K": 1.5e-23}, "its_activation_energy_near_300_K_eV": 0.11}}, "agreement_between_methods": {"the_level_lies": {"in the gap's lower half": "HSE06, DD-r²SCAN, HISS and r²SCAN"}, "the_lower_barrier_on_the_curves_is": {"the hole's": "HSE06, DD-r²SCAN, HISS and r²SCAN"}, "the_electron's_capture_is": {"inverted": "HSE06, DD-r²SCAN, HISS and r²SCAN"}, "the_hole's_capture_is": {"inverted": "HSE06, DD-r²SCAN, HISS and r²SCAN"}, "range_of_λ_among_the_hybrids_as_percent_of_its_mean": 6}, "atoms_in_HSE06": {"orbital_that_takes_the_carrier": "By Löwdin's projections at x = 0.5 and one k-point, which can make like atoms differ, it has 73% on W1 (mostly d), 6% on O1 (mostly p) and 5% on O2 (mostly p), and 0% on the half of the atoms that is furthest from the defect.", "bonds_and_near_distances_that_change_most_Å_from_+2_to_+1": ["O1–W1 1.836 → 1.948", "Al3–O2 2.024 → 1.918", "Al4–O1 2.067 → 1.964", "O1–Al1 2.151 → 2.048", "O2–W1 1.923 → 2.009", "O1–Al2 1.927 → 1.854"], "columns": "atom | place at x = 0, in Å from the defect's middle | move to x = 1, in Å | moments at x = 0 and 1, in μB | Bader charges likewise", "nearest_atoms": ["W1 | 0.00 0.00 0.00 | 0.01 0.02 0.01 | 0.73 1.49 | 2.90 2.48", "O1 | 0.87 -1.36 0.88 | 0.07 -0.09 0.01 | 0.00 0.06 | -1.42 -1.55", "O2 | -1.72 -0.04 0.86 | -0.06 -0.04 0.05 | 0.06 0.09 | -1.49 -1.58", "O3 | 0.76 1.55 0.89 | 0.01 0.05 0.01 | 0.06 0.06 | -1.51 -1.56", "O4 | -0.70 1.31 -1.32 | -0.02 0.03 -0.04 | 0.00 0.04 | -1.55 -1.59", "O5 | -0.80 -1.24 -1.34 | 0.02 0.00 -0.01 | 0.03 0.03 | -1.54 -1.58", "O6 | 1.50 0.01 -1.35 | 0.02 -0.01 -0.03 | 0.04 0.06 | -1.56 -1.60", "Al1 | 2.50 -1.39 -0.51 | -0.05 0.01 0.03 | 0.01 0.02 | 2.59 2.59", "Al2 | -0.06 -2.79 1.77 | 0.03 0.02 -0.03 | 0.00 0.01 | 2.59 2.59", "Al3 | -2.43 -1.36 2.22 | 0.01 0.02 -0.01 | 0.00 0.01 | 2.59 2.59", "Al4 | 2.43 -1.36 2.23 | -0.03 -0.01 -0.03 | 0.00 0.01 | 2.59 2.59"]}, "curves_in_HSE06": {"columns": "x | Q in u½Å | the cell's energy in eV above its own minimum, of W_Al(+2) | of W_Al(+1). Brackets mark a point that the curve leaves out, as one charge's electrons are changing their state there or before it, and a dash one that wasn't obtained.", "points": ["-1.68 | -1.87 | 2.613 | (6.187)", "-1.25 | -1.39 | 1.411 | 4.277", "-0.83 | -0.93 | 0.609 | 2.786", "-0.41 | -0.46 | 0.146 | 1.634", "0.00 | 0.00 | 0.000 | 0.813", "0.25 | 0.28 | 0.051 | 0.457", "0.50 | 0.55 | 0.203 | 0.203", "0.75 | 0.83 | 0.450 | 0.051", "1.00 | 1.11 | 0.776 | 0.000", "1.42 | 1.57 | (1.472) | 0.139", "1.86 | 2.07 | – | 0.599", "2.32 | 2.58 | – | 1.400", "2.80 | 3.11 | – | 2.602"]}, "host_crystal": {"primitive_cell_Å": ["-4.7596 0.0000 0.0000", "2.3798 -4.1219 0.0000", "-2.3798 1.3740 4.3321"], "supercell_matrix": [[-2, -3, -1], [0, 2, -1], [3, 0, -1]], "nearest_image_Å": 12.7, "means_over_directions_in_r²SCAN": {"optical_permittivity": 3.1, "static_permittivity": 10.1, "mean_longitudinal_optical_phonon_meV": 108}, "masses_of_one_band_and_valley_in_HSE06": {"electron": {"density_of_states": 0.38, "harmonic_mean": 0.38}, "hole": {"density_of_states": 2.1, "harmonic_mean": 0.9}}}, "notes_on_the_results": {"notes_with_values_in_HSE06_unless_they_name_another_method": ["In HISS the carrier changes its orbital on the defect between the minima. The curves keep to one orbital, so barriers beyond that change are less sure."]}, "run_times": ["HSE06 relaxation and search for lower electronic states in our DFT code, 3 runs (190 atoms): 46 to 58 s each on one H100.", "HSE06 in our DFT code: both charges' relaxations, the points of both curves, and the searches for lower electronic states (190 atoms): 338 s on one H100.", "HSE06 relaxation of the perfect supercell, and band edges in the primitive cell, in our DFT code (190 atoms): 22 s on one H200.", "HSE06 electron–phonon couplings with the band edges in our DFT code (190 atoms): 162 s on one H100.", "DD-r²SCAN in our DFT code: both charges' relaxations, the points of both curves, and the searches for lower electronic states (190 atoms): 423 s on one H100.", "DD-r²SCAN relaxation of the perfect supercell, and band edges in the primitive cell, in our DFT code (190 atoms): 14 s on one H200.", "HISS in our DFT code: both charges' relaxations, the points of both curves, and the searches for lower electronic states (190 atoms): 444 s on one H100.", "HISS relaxation of the perfect supercell, and band edges in the primitive cell, in our DFT code (190 atoms): 28 s on one H200.", "r²SCAN in our DFT code: both charges' relaxations, the points of both curves, and the searches for lower electronic states (190 atoms): 1,277 s on 32 vCPUs (AMD EPYC 9755).", "r²SCAN relaxation of the perfect supercell, and band edges in the primitive cell, in our DFT code (190 atoms): 12 s on 32 vCPUs (AMD EPYC)."]}